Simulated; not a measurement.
{"formula": "Li3Sc2PuSe6", "space_group": "C2/m", "property": "effective masses", "method": {"name": "r²SCAN without spin–orbit coupling or phonons, as the bare bands' conductivity masses, averaged over each edge's carriers at 300 K", "program": "The DFT code and BoltzTraP2 26.3.1"}, "notes": ["A carrier's mass is the harmonic mean over directions.", "The distance to the next band is the least at one k-point, among the states within 0.1 eV of the edge.", "The masses are averaged over magnetic domains.", "The moments are held in their order, which a real crystal may have lost at 300 K. Another order, even of nearly the same energy, can halve or double a heavy mass.", "Values are capped at 50 mₑ. A heavier mass is only rough, and the interpolation's noise can make it far too light.", "In reality an actinide's 5f bands are much changed by spin–orbit coupling and by correlation, which are left out, so the figures for any edge that is made of them are only a rough guide.", "The remaining notes are on the crystal's structure and ground state.", "A partly filled 5f shell has several states in r²SCAN, and a calculation can end in one that is up to 0.1 eV per atom above the lowest, with another gap and another ranking of the magnetic orders.", "r²SCAN puts the filled 5f levels of plutonium too high and the empty ones too low, so the real gap may be much wider than r²SCAN's.", "With spin–orbit coupling a gap in r²SCAN is usually too narrow, so it needn't be nearer the real one than the gap without.", "r²SCAN can choose the wrong magnetic order, or give one to a crystal that really has none."], "caution": "Some of these results are doubtful; see the notes after them.", "structure": {"cell": {"a": 6.861, "b": 11.95, "c": 6.816, "beta": 109.77}, "sites": [["Li", "2a", 0, 0, 0], ["Li", "4g", 0, 0.3336, 0], ["Sc", "4h", 0, 0.1669, 0.5], ["Pu", "2d", 0, 0.5, 0.5], ["Se", "4i", 0.2314, 0, 0.7469], ["Se", "8j", 0.2431, 0.1759, 0.2555]], "relaxed_in": "r²SCAN", "starting_structure": "a calculated one from the Alexandria database"}, "values": {"electron_mass_mₑ": 12, "electron_masses_by_direction_mₑ": {"at 3° from a": 6.8, "along b": 14, "at 3° from the normal to the ab plane": 36}, "electron_density_of_states_mass_mₑ": 12, "effective_density_of_conduction_states_at_300_K_per_cm3": 1.1e+21, "distance_to_the_next_conduction_band_of_its_spin_eV": 0.04, "hole_mass_mₑ": "over 50", "hole_masses_by_direction_mₑ": {"along b": 49, "at 7° from a": "over 50", "at 7° from the normal to the ab plane": "over 50"}, "hole_density_of_states_mass_mₑ": 19, "effective_density_of_valence_states_at_300_K_per_cm3": 2e+21, "distance_to_the_next_valence_band_of_its_spin_eV": 0.06}, "ground_state": {"method": "r²SCAN", "program": "dft", "energy_above_hull_meV_per_atom": 10, "magnetic_order": "antiferromagnetic", "kind_of_order_is_decided_in_this_method": false}, "notes_on_the_results": {"notes": ["Holes: 49.0 mₑ along b, 130 at 7° from a and 210 at 7° from the normal to the ab plane, with a harmonic mean of 92. Their density-of-states mass, with all bands and valleys, is 18.7 mₑ. At the edge's own wavevector, the next band of its spin lies 0.07 eV lower. Among the states within 0.1 eV of the edge, that vertical distance falls to about 0.06 eV.", "The gap of these bands, 0.96 eV, is well under HSE06's, 1.99, so their edges may be other states than the real ones, or have other shapes.", "The magnetic cell is twice as large as the crystal's primitive cell. That folds the bands, so the next band can be the same one, brought from another wavevector.", "The remaining notes are on the crystal's structure and ground state.", "The ground state's moments on plutonium are the spins alone, without the orbital moments that spin–orbit coupling brings. The real moments on plutonium, and their order, may be quite different, or they may vanish.", "The magnetic order is undecided, since the lowest states are too close to rank with confidence.", "The gap depends on the order: in r²SCAN and on the same k-points, another state, with a net moment of 5.0 μB per formula unit, has a gap that is 0.14 eV narrower.", "The ground state's band edges weren't searched for again with spin–orbit coupling, so its gap with that may be too wide."], "on_the_method": {"known_error": "We have no test on magnets or on bands as narrow as its electrons' and holes', whose masses depend strongly on the functional, and whose real carriers often hop as small polarons."}}, "run_times": {"this_property": ["r²SCAN single point with band energies, 6 runs (24 atoms, 96 k-points, spin-polarised): from 6.7 min (bands at 55 k-points) to 23 min (bands at 287 k-points) on 16 vCPUs, summing to 87 min.", "BoltzTraP2, band interpolation and Boltzmann transport (24 atoms, 16 bands, 574 irreducible k-points): 7 s on 4 vCPUs (AMD EPYC).", "Together these used 23 vCPU-hours."]}}